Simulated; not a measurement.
{"formula": "NaTl2IrF6", "space_group": "Fm-3m", "property": "band gap", "method": {"name": "HSE06, without phonons or spin–orbit coupling, but for the values that name the coupling", "program": "dft", "known_error": "We have no test on such crystals, and in our tests on nine compounds of Pd, Pt or Ir without moments, none an oxide, fluoride or chloride, HSE06 missed the measured gap by 0.3 eV on average, either way."}, "notes": ["If this gap lies between the filled and the empty d levels of Ir, excitations within that shell can absorb light far below it.", "The change that spin–orbit coupling makes to the gap is from HSE06 made self-consistent with it.", "In our tests on five halides of Tl or Pb, HSE06's gap with the coupling was 0.4 to 1.0 eV narrower than the measured one."], "structure": {"cell": {"a": 8.518}, "sites": [["Na", "4a", 0, 0, 0], ["Tl", "8c", 0.25, 0.25, 0.25], ["Ir", "4b", 0.5, 0.5, 0.5], ["F", "24e", 0.2632, 0, 0]], "relaxed_in": "r²SCAN", "starting_structure": "a calculated one from the Alexandria database"}, "values": {"band_gap_eV": 3.65, "gap_type": "direct", "valence_top_at": "X", "conduction_bottom_at": "X", "least_direct_gap_eV": 3.65, "band_gap_with_spin_orbit_eV": 3.09, "least_direct_gap_with_spin_orbit_eV": 3.09}, "ground_state": {"method": "r²SCAN", "program": "dft", "energy_above_hull_meV_per_atom": 0, "band_gap_eV": 2.28, "band_gap_with_spin_orbit_eV": 1.77, "magnetic_order": "none"}, "notes_on_the_results": {"notes": ["The valence bands are as high at W, to within 0.01 eV."]}, "run_times": {"this_property": ["HSE06 single point with band energies, 2 runs (10 atoms): 8 s (3×3×3 k-mesh, bands at 2 k-points) and 12 s (4×4×4 k-mesh, bands at 1 k-point) on 16 vCPUs (Intel Xeon).", "HSE06+SOC single point with band energies (10 atoms, 3×3×3 k-mesh, bands at 2 k-points): 55 s on 16 vCPUs (Intel Xeon).", "Together these used 20 vCPU-minutes."]}}